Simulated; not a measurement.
{"formula": "TlC3H2Se", "space_group": "P-1", "property": "dielectric response", "method": {"name": "r²SCAN perturbation theory, at 0 K", "program": "dft", "known_error": "In our tests against measurements, in r²SCAN, electronic permittivities of main-group and closed-shell compounds were typically 4% too high (65 crystals), and static ones under 20 were 4% off (85, mostly measured at room temperature)."}, "notes": ["Harmonic stretches of bonds to H lie several per cent above the real ones.", "The indices and the reflectance, at normal incidence, hold well below the gap and above the vibrations, and the polarisability is by Clausius and Mossotti's relation. A single permittivity is a mean over directions, and the single index and the reflectance follow from the mean electronic permittivity. The principal indices are listed lowest first, and the birefringence is their spread.", "Tensors have x along a and y in the plane of a and b, and a Born tensor is that of the atom at its site's listed position, with a row for each direction of the field. An element's sites are numbered in the structure's order.", "The listed frequencies are harmonic, at Γ and transverse, with each degenerate set given once. Stability away from Γ wasn't calculated.", "The values leave out spin–orbit coupling.", "The remaining notes are on the crystal's structure and ground state.", "The gap in r²SCAN is typically 20 to 30% too narrow, by our tests.", "With spin–orbit coupling a gap in r²SCAN is usually too narrow, so it needn't be nearer the real one than the gap without."], "structure": {"cell": {"a": 6.749, "b": 7.004, "c": 9.885, "alpha": 71.04, "beta": 86.13, "gamma": 88.98}, "sites": [["Tl", "2i", 0.0511, 0.1006, 0.1414], ["Tl", "2i", 0.4837, 0.4019, 0.852], ["C", "2i", 0.0201, 0.519, 0.3531], ["C", "2i", 0.1164, 0.3635, 0.5962], ["C", "2i", 0.1361, 0.3817, 0.4516], ["C", "2i", 0.3615, 0.8668, 0.5905], ["C", "2i", 0.3793, 0.8878, 0.4453], ["C", "2i", 0.4819, 0.9782, 0.6476], ["H", "2i", 0.2088, 0.2561, 0.67], ["H", "2i", 0.2518, 0.7623, 0.6594], ["H", "2i", 0.2423, 0.287, 0.4163], ["H", "2i", 0.2845, 0.7975, 0.4054], ["Se", "2i", 0.0479, 0.5431, 0.1538], ["Se", "2i", 0.4515, 0.9539, 0.8468]], "relaxed_in": "r²SCAN", "starting_structure": "a measured one from the Crystallography Open Database"}, "values": {"static_permittivity": 15.5, "electronic_permittivity": 6.07, "ionic_permittivity": 9.45, "refractive_index": 2.46, "principal_refractive_indices": [2.412, 2.421, 2.557], "birefringence": 0.145, "reflectance_below_the_gap": 0.179, "electronic_polarisability_Å3_per_formula_unit": 16.5, "static_permittivity_tensor": [[21.3, 1.6, 0.27], [1.6, 15.7, 0.41], [0.27, 0.41, 9.55]], "electronic_permittivity_tensor": [[5.85, 0.06, 0.13], [0.06, 6.03, 0.29], [0.13, 0.29, 6.33]], "born_charges_e": [{"site": "Tl1", "mean": 1.99, "tensor": [[2.38, -0.12, 0.1], [-0.02, 2.34, -0.25], [0.12, -0.15, 1.25]]}, {"site": "Tl2", "mean": 1.94, "tensor": [[2.3, 0.2, 0.1], [0.1, 2.28, -0.31], [0.06, -0.25, 1.24]]}, {"site": "C1", "mean": 0.26, "tensor": [[-0.24, -0.03, -0.19], [-0.03, -0.36, 0.56], [-0.15, 0.62, 1.39]]}, {"site": "C2", "mean": -0.29, "tensor": [[-0.12, -0.03, 0.15], [-0.09, -0.18, -0.32], [-0.04, -0.05, -0.58]]}, {"site": "C3", "mean": -0.25, "tensor": [[-0.06, -0.09, -0.12], [-0.01, -0.07, -0.02], [0.11, -0.09, -0.63]]}, {"site": "C4", "mean": -0.28, "tensor": [[-0.08, 0.06, -0.17], [0.14, -0.18, -0.34], [0.05, -0.06, -0.59]]}, {"site": "C5", "mean": -0.24, "tensor": [[-0.09, 0.13, 0.15], [0.04, -0.08, -0.01], [-0.07, -0.08, -0.56]]}, {"site": "C6", "mean": 0.24, "tensor": [[-0.24, 0.01, 0.05], [-0.05, -0.38, 0.55], [-0.19, 0.62, 1.33]]}, {"site": "H1", "mean": 0.08, "tensor": [[0.13, -0.02, -0.01], [-0.01, 0.13, 0.01], [-0.05, 0.03, 0]]}, {"site": "H2", "mean": 0.08, "tensor": [[0.13, 0.01, 0.02], [-0.01, 0.13, 0.02], [0.1, 0.05, -0.02]]}, {"site": "H3", "mean": 0.07, "tensor": [[0.11, 0.01, 0.07], [-0.01, 0.09, -0.1], [0.08, -0.13, 0.03]]}, {"site": "H4", "mean": 0.07, "tensor": [[0.1, -0.04, -0.06], [-0.01, 0.08, -0.1], [-0.09, -0.13, 0.02]]}, {"site": "Se1", "mean": -1.81, "tensor": [[-2.14, -0.13, 0.01], [-0.13, -1.92, 0.14], [0.11, -0.24, -1.37]]}, {"site": "Se2", "mean": -1.85, "tensor": [[-2.16, 0.04, -0.1], [0.09, -1.88, 0.17], [-0.02, -0.13, -1.51]]}], "infrared_active_frequencies_cm-1": [21, 33, 36, 45, 47, 54, 64, 67, 88, 110, 126, 175, 192, 412, 412, 420, 426, 497, 503, 831, 831, 986, 992, 1015, 1019, 1087, 1090, 1115, 1116, 1309, 1315, 1394, 1397, 1479, 1483, 3146, 3149, 3162, 3170], "permittivity_that_each_adds": [0.19, 0.23, 0.16, 3.92, 2.21, 0.02, 0.57, 1.86, 0.04, 0.06, 0.07, 0.03, 0.03, 0.0, 0.01, 0.0, 0.0, 0.0, 0.01, 0.0, 0.0, 0.0, 0.0, 0.01, 0.0, 0.01, 0.0, 0.0, 0.0, 0.0, 0.0, 0.0, 0.0, 0.0, 0.01, 0.0, 0.0, 0.0, 0.0], "other_optical_frequencies_cm-1": [23, 24, 28, 29, 41, 50, 54, 65, 81, 81, 107, 136, 215, 215, 280, 283, 310, 311, 638, 639, 709, 710, 720, 722, 851, 865, 973, 975, 1052, 1057, 1199, 1201, 1307, 1311, 1547, 1553, 1571, 1579, 3148, 3151, 3164, 3171], "highest_polar_longitudinal_frequency_cm-1": 3170}, "ground_state": {"method": "r²SCAN", "program": "dft", "energy_above_hull_meV_per_atom": 188, "magnetic_order": "none"}, "notes_on_the_results": {"notes": ["Of the 9.45 that the ions add to the mean permittivity, 3.92 comes from the vibration at 45 cm⁻¹ (kinetic energy 47% Se, 33% Tl and 20% C), 2.21 from that at 47 cm⁻¹ (40% Se, 35% Tl and 23% C) and 1.86 from that at 67 cm⁻¹ (40% Se, 32% Tl and 26% C). The lowest vibration that adds 0.1 or more is at 21 cm⁻¹ (89% Tl), and adds 0.19. The polar vibrations' mean frequency, weighted by what each adds and taken over inverse squares, is 47 cm⁻¹.", "The lowest optical vibration's kinetic energy is 89% Tl, and the highest one's 92% H.", "The structure's symmetry forbids piezoelectricity."]}, "run_times": {"this_property": ["r²SCAN DFPT Γ-point phonons, permittivity and Born charges with their ground state (28 atoms, 36 k-points, further k-points of its own for the field's response): 3.1 min on 16 vCPUs (Intel Xeon).", "r²SCAN DFPT Γ-point phonons with their ground state (28 atoms, 144 k-points): 14 min on 16 vCPUs (Intel Xeon).", "Together these used 4.5 vCPU-hours."]}}